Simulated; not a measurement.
{"property": "core-level binding energies and their shifts (XPS)", "surface": "Ge(100)-(2×1), with one H on each dimer atom", "species": "What this step leaves on the surface.", "step": "Ligand exchange on a hydrogen-ended face, on Ge(100)-(2×1), with one H on each dimer atom: ZnEt₂ binds at Ge–H and loses Et as C₂H₆", "equation": "Ge–H* + ZnEt₂ → Ge–ZnEt* + C₂H₆", "notation": "A star marks what is bound to the surface. Et is ethyl.", "molecules": ["ZnEt₂, diethylzinc (DEZ)", "C₂H₆, ethane"], "structure_from": "r²SCAN+rVV10 in our DFT code relaxed it, after a search with a learned potential. In that functional the step's energy is -1.29 eV, where a negative one is downhill. That doesn't show that the step occurs, and the product may have lower forms.", "series": ["Core levels after a step on several surfaces: ZnEt₂ binds at X–H and loses Et as C₂H₆, changing the surface"], "slab": "The slab was cut from the bulk crystal, with 7 atomic layers and an H-capped back. The lowest 2 layers and their H are held. Here its cell has 56 Ge, 28 H, Zn and 2 C in all, on 1.28 nm², which makes 0.78 of the added species per nm².", "definition": "A binding energy is the energy that takes one electron out of that atom's core shell, with the other electrons relaxed and the nuclei held, as in the main line of an X-ray photoelectron spectrum (XPS). It counts from the clean face's vacuum level, with the substrate's own lines held where they are on the clean face, as spectra are aligned in practice. A measured spectrum counts from the sample's Fermi level, and so lies several eV lower, so it's the distances between the lines here, the substrate's included, that compare with one. A shift is this line less the other, so that a positive one is a higher binding energy. Its initial-state part is the change in the depth of the shell's Kohn–Sham level without a hole, and its final-state part is the rest, which is negative where the hole is better screened. Satellites, multiplets and vibrations are left out.", "method": "Plane-wave PAW DFT in VASP 6.6.1, in r²SCAN, HSE06 and PBEsol, all on that one structure, with a cutoff of 450 eV, real-space projectors, Gaussian smearing of 0.05 eV, a shifted 2×2 mesh, and the Coulomb kernel cut off across the vacuum. The PAW files are Ge_d, H, Zn and C. Each energy is the difference of two self-consistent total energies, with and without the hole (ΔSCF). The hole is spherical and has no spin, and the rest of the core is frozen. The runs have no spin. The electron leaves the slab. Our own classical correction turns the thin slab, with a hole in every cell, into a thick solid with one hole. It treats the hole as a charge in a layered dielectric (after Komsa and Pasquarello, Phys. Rev. Lett. 110, 095505, 2013), whose permittivity is the slab's own answer to a field in r²SCAN. With a hole the bands' fillings are held, with few or no empty bands, so VASP's warnings of too few bands and of their order are expected. The energy is minimised until a step gains under 3 meV, or for at most 16 steps (twice, if those still gain over 30), in PBEsol from the ground state's orbitals, and then in each other functional from the last one's. That aims at the state which grows out of the ground state, though where the hole pulls an empty level down, electrons can drift into it. Ge's 3d shell is in the valence, so a hole in its 3p shell stands in for one in 3d. HSE06 took one point of that mesh, plus r²SCAN's change from there to the whole mesh. Charges are Bader's, from critic2, and count the hole's own. They're only a rough guide to a shift, since a hole makes its atom's basin swell, and the border between two atoms of one element moves easily. So a species' gain of Bader electrons overstates what the hole draws from the slab, most of all where its atom is bonded to the surface. A bond here is a distance within about 0.4 Å of the sum of two covalent radii.", "scale": "The calculation gives only differences, so each functional is made to match one measured line of each element, which no shift depends on: Zn 2p3/2 at 1021.8 eV from the Fermi level in zinc (as given by the X-Ray Data Booklet), with HSE06 made to match r²SCAN on ZnMe2 gas instead; C 1s at 290.84 eV in CH4 gas (as given by Wang and Chong, 2025); Ge 3d5/2 at 36.85 eV in GeH4 gas (our estimate from the unresolved doublet's 36.9 eV in Perry and Jolly, 1973, on a later calibration). ", "known_errors": "Our lab check was on bare and ended faces of Si, Ge, diamond and SiC, small organic molecules on Si and Ge, and bare III–V faces. r²SCAN missed 31 measured shifts between two lines of one element in one sample by 0.12 eV on average, or 25% of their mean size (HSE06 by 0.12 eV and PBEsol by 0.14 eV), and by 0.6 at most, and had the right sign in 24 of the 25 of 0.2 eV or more. It missed 6 distances between lines of unlike elements by 0.17 eV on average, or 0.06% (HSE06 by 0.16 eV and PBEsol by 0.24 eV), and by 0.3 at most. In a change of those from one species or surface to another it missed by 0.23 eV, or 25% of the changes' mean size. That met our own marks. It had no case like this one, with such a species on this sort of substrate, so these values' errors may be larger. The scale of Zn is set in a metallic crystal, and carries over to other materials less well. On such scales r²SCAN's binding energies of gases were off from measurements by -0.1 to +0.1 eV for Sn, -1.2 to -0.3 eV for Ti, -1.1 to -0.3 eV for Cr, +0.3 to +0.4 eV for Fe and +0.2 to +0.9 eV for Co (at most 0.3%), and no other element was tested. A distance between such a line and another element's has that error too, and shifts between like compounds should be surer. On the molecules by which we chose the PAW files, r²SCAN's shifts differed on average from those of all-electron PySCF, whose whole core relaxes, by 0.14 eV for Zn (6%; 3 molecules; 0.29 eV in the final-state part alone), 0.05 eV for C (1%; 10 molecules; 0.03 eV in the final-state part alone) and 0.04 eV for Ge (1%; 5 molecules; 0.10 eV in the final-state part alone). In tests on a few insulators and semiconductors, a line moved by 0.03 eV on average and 0.16 at most with the holes twice as far apart, at the same coverage (21 holes, in PBEsol); by 0.03 eV on average and 0.10 at most with a thicker slab (9 holes, in PBEsol); by 0.01 eV on average and 0.08 at most with a finer k-mesh (15 holes, in PBEsol); by 0.03 eV on average and 0.13 at most with a cutoff of 600 eV and exact projectors (9 holes, in r²SCAN). No shift of a surface species from a free molecule was checked against measurements, and such a one also has the error of the face's vacuum level. The lines are for this coverage, and include the field of the species in the other cells. In three PBEsol tests outside metals, a quarter of the coverage moved a line by 0.14 to 0.37 eV, or 14 to 27% of the species' change to the vacuum level. A line also depends on its structure: bonds 0.02 Å shorter moved one molecule's Hf 4f by 0.22 eV.", "substrate": {"about": "Its own lines are of a hole on one atom near the clean slab's middle, which is only 4 Å under its outermost atoms, moved by their initial-state shifts to the mean of that element's atoms there.", "binding_energy_eV": {"Ge 3d5/2": {"r²SCAN": 33.66, "HSE06": 33.71, "PBEsol": 33.7}}, "standard_deviation_of_those_atoms'_levels_in_r²SCAN_eV": {"Ge": 0.12}, "electronic_permittivity_in_the_slab's_middle_in_r²SCAN": 13.5, "change_of_the_vacuum_level_from_the_clean_face's_in_r²SCAN_eV": -0.2}, "lines": [{"line": "Zn 2p3/2", "atom": "Zn1", "which_is": "Zn in C2H5Zn, bonded to C, and to Ge of the surface", "atoms_like_it_with_itself": 1, "bond_lengths_ang": {"C": [1.94], "surface Ge": [2.36]}, "height_over_the_clean_face's_outermost_heavy_atom_ang": 2.1, "binding_energy_eV": {"r²SCAN": 1027.06, "HSE06": 1027.1, "PBEsol": 1026.95}, "shifts": [{"from": "free ZnEt2's Zn bonded to 2 C", "eV": {"r²SCAN": -1.36, "HSE06": -1.31, "PBEsol": -1.42}, "initial-state_part_in_r²SCAN_eV": 0.74, "final-state_part_in_r²SCAN_eV": -2.1}], "in_r²SCAN": {"bader_charge_without_and_with_the_hole_e": [0.55, 0.9], "species'_gain_of_bader_electrons_with_the_hole": 0.52, "correction_for_the_hole's_images_already_included_eV": 2.57}}, {"line": "C 1s", "atom": "C2", "which_is": "C in C2H5Zn, bonded to 2 H, C and Zn", "atoms_like_it_with_itself": 1, "bond_lengths_ang": {"H": [1.09, 1.09], "C": [1.53], "Zn": [1.94]}, "height_over_the_clean_face's_outermost_heavy_atom_ang": 3.6, "binding_energy_eV": {"r²SCAN": 288.39, "HSE06": 288.39, "PBEsol": 288.52}, "shifts": [{"from": "free ZnEt2's C bonded to 2 H, C and Zn", "eV": {"r²SCAN": -1.07, "HSE06": -1.07, "PBEsol": -1.09}, "initial-state_part_in_r²SCAN_eV": 0.56, "final-state_part_in_r²SCAN_eV": -1.63}], "in_r²SCAN": {"bader_charge_without_and_with_the_hole_e": [-0.28, -1.14], "species'_gain_of_bader_electrons_with_the_hole": 0.42, "correction_for_the_hole's_images_already_included_eV": 2.92}}, {"line": "C 1s", "atom": "C3", "which_is": "C in C2H5Zn, bonded to 3 H and C", "atoms_like_it_with_itself": 1, "bond_lengths_ang": {"H": [1.09, 1.09, 1.09], "C": [1.53]}, "height_over_the_clean_face's_outermost_heavy_atom_ang": 3.3, "binding_energy_eV": {"r²SCAN": 289.24, "HSE06": 289.24, "PBEsol": 289.25}, "shifts": [{"from": "free ZnEt2's C bonded to 3 H and C", "eV": {"r²SCAN": -1.13, "HSE06": -1.13, "PBEsol": -1.16}, "initial-state_part_in_r²SCAN_eV": 0.34, "final-state_part_in_r²SCAN_eV": -1.47}], "in_r²SCAN": {"bader_charge_without_and_with_the_hole_e": [0.04, -1.09], "species'_gain_of_bader_electrons_with_the_hole": 0.23, "correction_for_the_hole's_images_already_included_eV": 2.92}}, {"line": "Ge 3d5/2", "atom": "Ge4", "which_is": "surface Ge bonded to 3 Ge, and to Zn of the species", "atoms_like_it_with_itself": 1, "bond_lengths_ang": {"Ge": [2.46, 2.47, 2.51], "species Zn": [2.36]}, "height_over_the_clean_face's_outermost_heavy_atom_ang": 0.1, "binding_energy_eV": {"r²SCAN": 33.46, "HSE06": 33.52, "PBEsol": 33.53}, "shifts": [{"from": "the substrate's own line", "eV": {"r²SCAN": -0.2, "HSE06": -0.19, "PBEsol": -0.17}, "initial-state_part_in_r²SCAN_eV": -0.26, "final-state_part_in_r²SCAN_eV": 0.06}], "in_r²SCAN": {"bader_charge_without_and_with_the_hole_e": [-0.12, -0.45], "correction_for_the_hole's_images_already_included_eV": 2.3}}], "agreement_of_the_functionals": {"shifts_whose_sign_they_agree_on": 4, "shifts_whose_sign_they_disagree_on": 0, "their_mean_span": "0.05 eV, or 5% of the shifts' mean size"}, "clean_face's_top_atoms'_binding_energies_in_r²SCAN_eV": ["Ge bonded to H and 3 Ge, 0.0 Å deep: 33.81", "Ge bonded to 4 Ge, 1.3 Å deep: 33.65"], "structure": {"about": "In Å, with z along the outward normal. The atoms with lines are numbered, and the rest of the species and the slab's nearest atoms follow.", "cell_ang": [[11.313, 0.0, 0.0], [0.0, 11.313, 0.0], [0.0, 0.0, 24.0]], "atoms": ["Zn1 0.00 0.00 0.00", "C2 -0.43 1.13 1.51", "C3 -0.16 2.61 1.23", "Ge4 0.56 -1.08 -2.02", "H -0.41 3.24 2.10", "H 0.89 2.80 0.99", "H -0.75 2.98 0.39", "H -1.48 0.97 1.77", "H 0.15 0.79 2.37", "Ge -1.25 -2.06 -3.36", "Ge 1.54 0.72 -3.38", "H -2.94 2.39 -0.65", "Ge 2.34 -2.85 -2.09", "H -0.09 5.27 -0.65", "H 3.01 2.07 -0.67", "H 2.75 -3.25 -0.66", "Ge -3.30 2.78 -2.10"]}, "run_times": ["the ground state of a slab in VASP, in PBEsol and then r²SCAN, with its answer to a field (87 atoms): 1,237 s on 16 vCPUs (Intel Xeon).", "the ground state of a slab in VASP, in PBEsol and then r²SCAN and then HSE06 (87 atoms): 1,498 s on 16 vCPUs (AMD EPYC).", "a core hole of a slab in VASP, in PBEsol and then r²SCAN, 4 runs (87 atoms): 430 to 778 s each on 16 vCPUs (AMD EPYC, Intel Xeon).", "a core hole of a slab in VASP, in PBEsol and then r²SCAN and then HSE06, 4 runs (87 atoms): 1,072 to 2,201 s each on 16 vCPUs (AMD EPYC)."]}